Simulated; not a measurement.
{"formula": "Sr2Zn3Al", "space_group": "Fmmm", "property": "electric field gradients and quadrupole couplings", "method": {"name": "r²SCAN", "program": "dft", "known_error": "In our tests on 74 crystals, 83 quadrupole couplings of various elements lay typically 10% from the measured ones, and within 25% four times in five, though small ones can be far off."}, "notes": ["The gradients are for atoms at rest. Vzz is the tensor's principal value of largest size. A coupling is the size of eQVzz/h, for the isotope's tabulated quadrupole moment Q (Stone, IAEA, INDC(NDS)-0833, 2021). A site's number counts its element's sites in the structure's order."], "caution": "Some of these results are doubtful; see the notes after them.", "structure": {"cell": {"a": 8.691, "b": 9.057, "c": 15.658}, "sites": [["Sr", "8f", 0.25, 0.25, 0.25], ["Sr", "8g", 0.2391, 0, 0], ["Zn", "8i", 0, 0, 0.1676], ["Zn", "16m", 0, 0.2526, 0.0828], ["Al", "8i", 0, 0, 0.3355]], "relaxed_in": "r²SCAN", "starting_structure": "a guess, made by putting other elements into a known structure and scaling its cell"}, "values": {"sites": {"Sr1": {"Vzz_1e21_V_per_m2": -1.63, "asymmetry": 0.78, "isotope": "87Sr", "quadrupole_coupling_size_MHz": 12.0, "highest_NQR_line_MHz": 1.9}, "Sr2": {"Vzz_1e21_V_per_m2": 1.64, "asymmetry": 0.66, "isotope": "87Sr", "quadrupole_coupling_size_MHz": 12.1, "highest_NQR_line_MHz": 1.94}, "Zn1": {"Vzz_1e21_V_per_m2": 8.36, "asymmetry": 0.22, "isotope": "67Zn", "quadrupole_coupling_size_MHz": 24.7, "highest_NQR_line_MHz": 7.33}, "Zn2": {"Vzz_1e21_V_per_m2": 7.25, "asymmetry": 0.32, "isotope": "67Zn", "quadrupole_coupling_size_MHz": 21.4, "highest_NQR_line_MHz": 6.3}, "Al": {"Vzz_1e21_V_per_m2": 1.63, "asymmetry": 0.24, "Vzz_axis": "along a", "isotope": "27Al", "quadrupole_coupling_size_MHz": 5.79, "highest_NQR_line_MHz": 1.72}}}, "ground_state": {"method": "r²SCAN", "program": "dft", "energy_above_hull_meV_per_atom": 26, "magnetic_order": "none"}, "notes_on_the_results": {"notes": ["By Löwdin's projections, Al's p orbital along the axis of Vzz holds 0.97 electrons, and the two across it 1.02 each on average. These counts move charge from anions to cations, so they compare only between sites with like neighbours, and to about 0.03 electron. In our tests an imbalance of under 0.2 electron followed the gradient poorly.", "At Sr1, Sr2, Zn1 and Zn2, a coarser mesh of k-points may change the gradient by up to a quarter, or by 0.04 × 10²¹ V/m² where it is small.", "The remaining notes are on the crystal's structure and ground state.", "The crystal's relaxation moved far from the starting structure.", "Another structure of this formula, one from Alexandria in space group Cm, lies 18 meV per atom below the crystal."]}, "run_times": {"this_property": ["r²SCAN single point with electric field gradients, 2 runs (12 atoms): 11 s (288 k-points) and 22 s (600 k-points) on 16 vCPUs (Intel Xeon).", "r²SCAN single point (12 atoms, 288 k-points): 19 s on 16 vCPUs (Intel Xeon).", "Together these used 14 vCPU-minutes."]}}